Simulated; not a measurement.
{"formula": "CsFeMo2O8", "space_group": "P-3", "property": "refractive index and optical absorption", "method": {"name": "r²SCAN+U by independent particles, moved to HSE06's gap, without excitons, local fields, phonons or spin–orbit coupling", "program": "dft", "known_error": "We have no test on magnets, and in our tests on 54 other crystals with direct gaps over 1.2 eV, it missed the refractive index measured below the gap by 3% on average."}, "notes": ["In a magnet one shift for all transitions is crude, and those within an ion's own shell, which colour many such crystals, are missing.", "The onsets share the error of HSE06's gap. In our tests on 44 magnetic insulators of 3d metals, HSE06 missed the measured gap, mostly an edge of absorption, by 0.7 eV on average, and was usually too wide.", "The remaining notes are on the crystal's structure and ground state.", "In our tests on oxides, the gap in r²SCAN with a U missed measured ones by 0.5 eV on average, and was about as often too wide as too narrow.", "r²SCAN+U can choose the wrong magnetic order, or give one to a crystal that really has none."], "caution": "Some of these results are doubtful; see the notes after them.", "values": {"refractive_index_at_long_wavelengths": 1.89, "electronic_permittivity": 3.57, "refractive_index_at_589_nm": 1.94, "refractive_index_at_589_nm_by_polarisation": {"across c": 1.94, "along c": 1.95}, "birefringence_at_long_wavelengths": 0.011, "birefringence_at_589_nm": 0.008, "abbe_number": 22, "onset_of_direct_absorption_at_1_per_μm_eV": 4.09, "onset_above_band_gap_eV": 0.13, "onset_of_direct_absorption_at_10_per_μm_eV": 4.42, "direct_absorption_at_589_nm_per_μm": 0, "efficiency_of_an_ideal_solar_cell_0.5_μm_thick_by_direct_absorption_percent": 0.0}, "structure": {"cell": {"a": 5.567, "c": 8.219}, "sites": [["Cs", "1a", 0, 0, 0], ["Fe", "1b", 0, 0, 0.5], ["Mo", "2d", "1/3", "2/3", 0.2928], ["O", "2d", "1/3", "2/3", 0.083], ["O", "6g", 0.0882, 0.3248, 0.3577]], "relaxed_in": "r²SCAN+U (U = 2.5 eV on Fe and 2.7 eV on Mo)", "starting_structure": "a calculated one from the Materials Project"}, "ground_state": {"method": "r²SCAN+U", "program": "dft", "energy_above_hull_meV_per_atom": 0, "magnetic_order": "antiferromagnetic"}, "notes_on_the_results": {"notes": ["Every transition is moved up by 0.99 eV, which makes the least direct gap 3.98 eV, as in HSE06. The band gap in HSE06 is 3.96 eV, and without phonons nothing is absorbed between the two.", "The transition across r²SCAN+U's least direct gap is forbidden or nearly so: its Kane energy 2|p|²/m is under 0.01 eV. The first transition at that point whose mean Kane energy is 1 eV or more lies 1.84 eV higher.", "Some polarisation reaches 1 per μm at 4.03 eV, and at 4.27 eV all of them do, a spread of 0.23 eV. By axis, it is first reached at 4.06 eV across c and 4.19 eV along c.", "Up to 11 eV, the mean ε₂, smoothed, has peaks of 2.5 at 4.7 eV, 5.1 at 6.3 eV, 4.7 at 8.6 eV and 3.1 at 10.6 eV.", "The order of its spins splits polarisations that the given structure makes alike, so the spread of the onsets is unsure, and the birefringence may owe something to that order."]}, "run_times": {"this_property": ["HSE06 single point with band energies (24 atoms, 24 k-points, bands at 5 k-points, spin-polarised): 56 s on 32 vCPUs (AMD EPYC).", "r²SCAN+U single point with independent-particle optics, 2 runs (24 atoms, 96 k-points, spin-polarised): 1.8 min (1 k-point for the optics, 72 empty bands) and 71 min (117 empty bands) on 16 vCPUs (AMD EPYC).", "Together these used 20 vCPU-hours."]}}